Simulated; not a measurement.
{"formula": "C9H9Cl2NO", "space_group": "P-1", "property": "electric field gradients and quadrupole couplings", "method": {"name": "r²SCAN+rVV10", "program": "dft", "known_error": "In our tests on 74 crystals, 83 quadrupole couplings of various elements lay typically 10% from the measured ones, and within 25% four times in five, though small ones can be far off."}, "notes": ["The gradients are for atoms at rest. Vzz is the tensor's principal value of largest size. A coupling is the size of eQVzz/h, for the isotope's tabulated quadrupole moment Q (Stone, IAEA, INDC(NDS)-0833, 2021). A site's number counts its element's sites in the structure's order.", "Our tests had no ²H, and no ¹⁴N in a molecule. Where water or a CH₃, NH₃ or NH₄ group turns, a measured coupling is an average, and can be far smaller.", "The remaining notes are on the crystal's structure and ground state.", "In a crystal of molecules, the gap in r²SCAN+rVV10 was typically 35 to 45% narrower than by G₀W₀ in our tests."], "caution": "Some of these results are doubtful; see the notes after them.", "structure": {"cell": {"a": 6.762, "b": 7.48, "c": 10.297, "alpha": 84.16, "beta": 68.31, "gamma": 77.69}, "sites": [["C", "2i", 0.0554, 0.2796, 0.4635], ["C", "2i", 0.1622, 0.7543, 0.68], ["C", "2i", 0.1775, 0.5866, 0.7513], ["C", "2i", 0.1942, 0.9093, 0.7277], ["C", "2i", 0.2175, 0.5777, 0.8749], ["C", "2i", 0.2415, 0.3054, 0.3313], ["C", "2i", 0.2409, 0.9016, 0.8492], ["C", "2i", 0.2478, 0.7335, 0.9221], ["C", "2i", 0.2872, 0.0661, 0.8953], ["H", "2i", 0.1572, 0.4666, 0.7102], ["H", "2i", 0.1925, 0.0942, 1.0053], ["H", "2i", 0.1824, 1.038, 0.6695], ["H", "2i", 0.2563, 0.2216, 0.2465], ["H", "2i", 0.2191, 0.4491, 0.2979], ["H", "2i", 0.2277, 0.4506, 0.9345], ["H", "2i", 0.2515, 0.1856, 0.832], ["H", "2i", 0.3876, 0.2717, 0.357], ["H", "2i", 0.4579, 0.0454, 0.8838], ["O", "2i", 0.0591, 0.295, 0.5795], ["N", "2i", 0.1182, 0.7679, 0.5542], ["Cl", "2i", 0.292, 0.7178, 0.0789], ["Cl", "2i", 0.3321, 0.8028, 0.4033]], "relaxed_in": "r²SCAN+rVV10", "starting_structure": "a measured one from the Crystallography Open Database"}, "values": {"sites": {"C1": {"Vzz_1e21_V_per_m2": 3.35, "asymmetry": 0.88}, "C2": {"Vzz_1e21_V_per_m2": -2.89, "asymmetry": 0.54}, "C3": {"Vzz_1e21_V_per_m2": 2.97, "asymmetry": 0.15}, "C4": {"Vzz_1e21_V_per_m2": 2.94, "asymmetry": 0.14}, "C5": {"Vzz_1e21_V_per_m2": 2.53, "asymmetry": 0.23}, "C6": {"Vzz_1e21_V_per_m2": 1.38, "asymmetry": 0.28}, "C7": {"Vzz_1e21_V_per_m2": 2.5, "asymmetry": 0.26}, "C8": {"Vzz_1e21_V_per_m2": -3.42, "asymmetry": 0.75}, "C9": {"Vzz_1e21_V_per_m2": 0.87, "asymmetry": 0.23}, "H1": {"Vzz_1e21_V_per_m2": 2.73, "asymmetry": 0.07, "isotope": "2H", "quadrupole_coupling_size_MHz": 0.189, "highest_NQR_line_MHz": 0.145}, "H2": {"Vzz_1e21_V_per_m2": 2.77, "asymmetry": 0.03, "isotope": "2H", "quadrupole_coupling_size_MHz": 0.192, "highest_NQR_line_MHz": 0.145}, "H3": {"Vzz_1e21_V_per_m2": 2.7, "asymmetry": 0.09, "isotope": "2H", "quadrupole_coupling_size_MHz": 0.187, "highest_NQR_line_MHz": 0.144}, "H4": {"Vzz_1e21_V_per_m2": 2.84, "asymmetry": 0.05, "isotope": "2H", "quadrupole_coupling_size_MHz": 0.196, "highest_NQR_line_MHz": 0.149}, "H5": {"Vzz_1e21_V_per_m2": 2.74, "asymmetry": 0.02, "isotope": "2H", "quadrupole_coupling_size_MHz": 0.189, "highest_NQR_line_MHz": 0.143}, "H6": {"Vzz_1e21_V_per_m2": 2.89, "asymmetry": 0.07, "isotope": "2H", "quadrupole_coupling_size_MHz": 0.2, "highest_NQR_line_MHz": 0.153}, "H7": {"Vzz_1e21_V_per_m2": 2.81, "asymmetry": 0.04, "isotope": "2H", "quadrupole_coupling_size_MHz": 0.194, "highest_NQR_line_MHz": 0.148}, "H8": {"Vzz_1e21_V_per_m2": 2.82, "asymmetry": 0.04, "isotope": "2H", "quadrupole_coupling_size_MHz": 0.195, "highest_NQR_line_MHz": 0.148}, "H9": {"Vzz_1e21_V_per_m2": 2.76, "asymmetry": 0.03, "isotope": "2H", "quadrupole_coupling_size_MHz": 0.19, "highest_NQR_line_MHz": 0.144}, "O": {"Vzz_1e21_V_per_m2": -14.8, "asymmetry": 0.2, "isotope": "17O", "quadrupole_coupling_size_MHz": 9.17, "highest_NQR_line_MHz": 2.73}, "N": {"Vzz_1e21_V_per_m2": -13.2, "asymmetry": 0.69, "isotope": "14N", "quadrupole_coupling_size_MHz": 6.54, "highest_NQR_line_MHz": 6.03}, "Cl1": {"Vzz_1e21_V_per_m2": 34.5, "asymmetry": 0.15, "Vzz_axis": "towards a neighbouring C", "isotope": "35Cl", "quadrupole_coupling_size_MHz": 68.1, "highest_NQR_line_MHz": 34.2}, "Cl2": {"Vzz_1e21_V_per_m2": 51.0, "asymmetry": 0.03, "Vzz_axis": "towards a neighbouring N", "isotope": "35Cl", "quadrupole_coupling_size_MHz": 101, "highest_NQR_line_MHz": 50.4}}}, "ground_state": {"method": "r²SCAN+rVV10", "program": "dft", "energy_above_hull_meV_per_atom": 299, "magnetic_order": "none"}, "notes_on_the_results": {"notes": ["By Löwdin's projections, Cl1's p orbital along the axis of Vzz holds 1.27 electrons, and the two across it 1.93 each on average; Cl2's p orbital along the axis of Vzz holds 1.08 electrons, and the two across it 1.97 each on average. These counts move charge from anions to cations, so they compare only between sites with like neighbours, and to about 0.03 electron. In our tests such counts followed large changes of a gradient, but not always those of about 10%.", "Where the asymmetry is near 1, Vzz's sign and axis say little.", "The remaining notes are on the crystal's structure and ground state.", "The crystal's relaxation moved far from the starting structure.", "Its volume ends 11% smaller than in the measured structure from which it began. The calculation leaves out thermal and zero-point expansion."]}, "run_times": {"this_property": ["r²SCAN+rVV10 single point with electric field gradients (44 atoms, 90 k-points): 30 s on 16 vCPUs (Intel Xeon).", "r²SCAN+rVV10 single point (44 atoms, 90 k-points): 26 s on 16 vCPUs (AMD EPYC).", "Together these used 15 vCPU-minutes."]}}